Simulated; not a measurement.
{"series": "Interstitial H, in a stack of monoclinic ZrO₂(010) between TiN(001) electrodes with 5.5 more O per nm², by its depth", "what_changes": "its depth", "about": "These values are gathered from the members' own records, and the series may have further members that aren't given here. A pair of members is compared in the methods that have both. The methods disagree on it if two put it in opposite orders, each by more than any stated margin, and it's otherwise too close to tell if one is within that margin. Signs are counted likewise. A percentage is null where the mean size is within the margin. Agreement between methods doesn't show that they're right.", "quantities": [{"quantity": "the formation energy at the electrode's Fermi level, with atoms from their elements, in eV", "methods_and_checks": ["Plane-wave PAW DFT, with waves that fade out about a cutoff of 510 eV and end at 561, a shifted 2×2×1 k-mesh and 0.2 eV of Gaussian smearing, extrapolated to none. The meta-GGA r²SCAN relaxed all the atoms, and so did the screened hybrid HSE06 for a defect that was put over 3.5 Å into the oxide. The other values, with the meta-GGA LAK's and the GGA PBEsol's, are single points on r²SCAN's structures. Each functional's last run had a search for lower electronic states, and a free spin unless a note says otherwise. A hybrid gives the oxide the widest gap of these, and is the least suited to the metal. Against 10 measured barriers for electrons, in stacks with stoichiometric interfaces, HSE06 was 1.34 eV off on average (42% of their size), mostly too low. That failed our check, as it did no better between like cases than predicting no change. Against 8 measured barriers for electrons, in stacks with oxidised interfaces, HSE06 was 0.80 eV off on average (25% of their size), mostly too low. That failed our check, as it did no better between like cases than predicting no change. A defect's shift of the barrier had the measured sign in 9 of 9 cases in HSE06, as a median over sites, though 7 of those medians were under 0.1 eV. No formation energy or size of a shift was checked. The cell is neutral, so any charge on the defect comes from the electrodes, whose Fermi level sets it. Every value is for this cell's 9.2 × 10¹³ defects per cm², with no correction to a lone defect. Inside the oxide that density favours smaller charges, lowers a positive defect's levels and raises a negative one's. No value has vibrations or temperature."], "members": [{"member": "3.3 Å inside the electrode from interface 1", "note": "It's only metastable here: a relaxation in which the atom left this region gave a lower formation energy, of about 1.39 eV in r²SCAN.", "HSE06": 2.16, "LAK": 2.3, "r²SCAN": 2.21, "PBEsol": 1.94}, {"member": "2.0 Å from the electrode's outer plane at interface 1", "note": "The defect's forces on r²SCAN's structure reach 0.6 eV/Å in PBEsol, so a relaxation of its own would lower that energy.", "HSE06": 0.01, "LAK": 0.19, "r²SCAN": 0.07, "PBEsol": -0.25}, {"member": "4.5 Å from the electrode's outer plane at interface 1, in the monoclinic ZrO₂", "HSE06": 0.39, "LAK": 0.49, "r²SCAN": 0.39}, {"member": "7.6 Å from the electrode's outer plane at interface 1, in the monoclinic ZrO₂", "note": "Its charge state is +1 in HSE06, LAK and r²SCAN.", "HSE06": 0.85, "LAK": 0.93, "r²SCAN": 0.83}, {"member": "10.9 Å from the electrode's outer plane at interface 1, in the monoclinic ZrO₂", "note": "Its charge state is +1 in HSE06, LAK and r²SCAN.", "HSE06": 0.9, "LAK": 0.97, "r²SCAN": 0.87}], "agreement": {"margin": 0.05, "all methods": {"on_each_member's_sign": {"agree": 4, "disagree": 1}, "on_each_pair's_order": {"agree": 9, "disagree": 0, "too_close_to_tell": 1}}, "LAK against HSE06": {"on_each_member's_sign": {"agree": 4, "disagree": 0, "too_close_to_tell": 1}, "on_each_pair's_order": {"agree": 9, "disagree": 0, "too_close_to_tell": 1}, "mean_difference": 0.114, "mean_absolute_difference_as_percent_of_the_mean_size": 13.2, "mean_absolute_difference_in_changes_between_members_as_percent_of_their_mean_size": 5.8}, "r²SCAN against HSE06": {"on_each_member's_sign": {"agree": 4, "disagree": 0, "too_close_to_tell": 1}, "on_each_pair's_order": {"agree": 9, "disagree": 0, "too_close_to_tell": 1}, "mean_difference": 0.012, "mean_absolute_difference_as_percent_of_the_mean_size": 3.7, "mean_absolute_difference_in_changes_between_members_as_percent_of_their_mean_size": 5.2}, "PBEsol against HSE06": {"on_each_member's_sign": {"agree": 1, "disagree": 0, "too_close_to_tell": 1}, "on_each_pair's_order": {"agree": 1, "disagree": 0}, "mean_difference": -0.24, "mean_absolute_difference_as_percent_of_the_mean_size": 22.1, "mean_absolute_difference_in_changes_between_members_as_percent_of_their_mean_size": 1.9}}}, {"quantity": "the shift of the electron barrier at the nearer interface, in eV", "methods_and_checks": ["Plane-wave PAW DFT, with waves that fade out about a cutoff of 510 eV and end at 561, a shifted 2×2×1 k-mesh and 0.2 eV of Gaussian smearing, extrapolated to none. The meta-GGA r²SCAN relaxed all the atoms, and so did the screened hybrid HSE06 for a defect that was put over 3.5 Å into the oxide. The other values, with the meta-GGA LAK's and the GGA PBEsol's, are single points on r²SCAN's structures. Each functional's last run had a search for lower electronic states, and a free spin unless a note says otherwise. A hybrid gives the oxide the widest gap of these, and is the least suited to the metal. Against 10 measured barriers for electrons, in stacks with stoichiometric interfaces, HSE06 was 1.34 eV off on average (42% of their size), mostly too low. That failed our check, as it did no better between like cases than predicting no change. Against 8 measured barriers for electrons, in stacks with oxidised interfaces, HSE06 was 0.80 eV off on average (25% of their size), mostly too low. That failed our check, as it did no better between like cases than predicting no change. A defect's shift of the barrier had the measured sign in 9 of 9 cases in HSE06, as a median over sites, though 7 of those medians were under 0.1 eV. No formation energy or size of a shift was checked. The cell is neutral, so any charge on the defect comes from the electrodes, whose Fermi level sets it. Every value is for this cell's 9.2 × 10¹³ defects per cm², with no correction to a lone defect. Inside the oxide that density favours smaller charges, lowers a positive defect's levels and raises a negative one's. No value has vibrations or temperature."], "members": [{"member": "3.3 Å inside the electrode from interface 1", "note": "It's only metastable here: a relaxation in which the atom left this region gave a lower formation energy, of about 1.39 eV in r²SCAN.", "HSE06": 0.01, "LAK": 0.01, "r²SCAN": 0.01, "PBEsol": 0.01}, {"member": "2.0 Å from the electrode's outer plane at interface 1", "note": "The defect's forces on r²SCAN's structure reach 0.6 eV/Å in PBEsol, so a relaxation of its own would lower that energy.", "HSE06": -0.11, "LAK": -0.1, "r²SCAN": -0.1, "PBEsol": -0.09}, {"member": "4.5 Å from the electrode's outer plane at interface 1, in the monoclinic ZrO₂", "HSE06": -0.22}], "agreement": {"margin": 0.02, "all methods": {"on_each_member's_sign": {"agree": 1, "disagree": 0, "too_close_to_tell": 1}, "on_each_pair's_order": {"agree": 1, "disagree": 0}}, "LAK against HSE06": {"on_each_member's_sign": {"agree": 1, "disagree": 0, "too_close_to_tell": 1}, "on_each_pair's_order": {"agree": 1, "disagree": 0}, "mean_difference": 0.005, "mean_absolute_difference_as_percent_of_the_mean_size": 8.3, "mean_absolute_difference_in_changes_between_members_as_percent_of_their_mean_size": 8.3}, "r²SCAN against HSE06": {"on_each_member's_sign": {"agree": 1, "disagree": 0, "too_close_to_tell": 1}, "on_each_pair's_order": {"agree": 1, "disagree": 0}, "mean_difference": 0.005, "mean_absolute_difference_as_percent_of_the_mean_size": 8.3, "mean_absolute_difference_in_changes_between_members_as_percent_of_their_mean_size": 8.3}, "PBEsol against HSE06": {"on_each_member's_sign": {"agree": 1, "disagree": 0, "too_close_to_tell": 1}, "on_each_pair's_order": {"agree": 1, "disagree": 0}, "mean_difference": 0.01, "mean_absolute_difference_as_percent_of_the_mean_size": 16.7, "mean_absolute_difference_in_changes_between_members_as_percent_of_their_mean_size": 16.7}}}]}